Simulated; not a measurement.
{"material": "amorphous Sn₆₄Ge₂₁In₁₅ oxide", "family": "amorphous oxide semiconductors", "design": {"base": "Sn", "second": "In", "second_percent": 15, "third": "Ge", "third_percent": 21, "fourth": null, "fourth_percent": 0}, "nominal_atomic_percent": {"Ge": 7.18, "In": 5.13, "O": 65.81, "Sn": 21.88}, "method": "One cell of this glass, which learned potentials quenched from the melt and DFT then relaxed. One cell's values scatter about the glass's. Springs kept the hot anions from pairing. So fast a quench leaves more disorder than a real glass has, and the composition may really crystallise or unmix. VASP then calculated the cells in r²SCAN+rVV10 at one k-point, without spin. A cell counts as relaxed if no force is over 0.15 eV/Å. A learned potential proposes how the ions follow a strain or a field, and directions in which it slides are pinned. That can leave one cell's modulus a fifth too high. The moduli are Voigt's averages, an upper bound. Neighbours are counted within 1.32 times the cation's usual distance to its three nearest anions, and their means are over the cations. The mean bond length averages each kind of bond's median. The formation energy is from the elements' crystals and molecules, whose runs had their own cutoff and k-meshes, with no correction. The electrons' responses are plain r²SCAN's. ε∞ is from our DFT code, by perturbation theory on a 3×3×3 mesh, with the cells as VASP had relaxed them. The ions' part of κ is VASP's, with Born charges from a finite field at one k-point. The spectrum is VASP's, of independent electrons on a 3×3×3 mesh, with the empty bands raised by HSE06's shift. Tauc's line is fitted where α is 30,000 to 200,000 per cm, and no gap is given where it ends well below the cells' lowest transitions. The index is at 633 nm, from our DFT code's ε∞, with that spectrum's dispersion.", "check_against_measurements": {"summary": "Against measurements on dense films and bulk glasses of oxides and oxynitrides, this method's mean error, and its root-mean-square error in a change, were: density 1% low and 5% (45 cases); Young's modulus 18% low and 21% (29 cases); index 1% high and 3% (34 cases); dielectric constant κ 3% low and 37% (76 cases); Tauc gap 13% low and 23% (31 cases, and 1 with no value). Over amorphous materials of all sorts, they were 1% high and 2% for 50 bond lengths, and 1% high and 13% for 53 coordination numbers. No formation energy or thermal conductivity was compared. Those cases had ε∞ from VASP's finite field at one k-point, so the index and κ with our DFT code's ε∞ haven't been compared with measurements.", "properties": {"density": {"bar": "met", "least_change_taken_as_resolved": "12%"}, "Young's modulus": {"bar": "missed, with an error in a change of 21% (23% among films), against a bar of 11% and 64% for predicting no change", "least_change_taken_as_resolved": "26%"}, "refractive index": {"bar": "missed, with an error in a change of 4.1% among films, against a bar of 3.5% and 19% for predicting no change", "least_change_taken_as_resolved": "7%"}, "dielectric constant κ": {"bar": "missed, with an error in a change of 37% (45% among films), against a bar of 15% and 90% for predicting no change", "least_change_taken_as_resolved": "57%"}, "mean bond length": {"bar": "missed, with an error in a change of 2.7% among films, against a bar of 2% and 22% for predicting no change", "least_change_taken_as_resolved": "4%"}, "mean coordination number": {"bar": "missed, with an error in a change of 13% (15% among films), against a bar of 10% and 69% for predicting no change", "least_change_taken_as_resolved": "17%"}}}, "atoms_in_the_cell": {"Ge": 7, "In": 4, "O": 64, "Sn": 22}, "density_g_per_cm3": 5.944, "youngs_modulus_gpa": 108.844, "mean_coordination": 5.545, "mean_bond_length_angstrom": 2.04, "formation_energy_ev_per_atom": -1.739, "static_dielectric_constant": 13.818, "refractive_index": 2.017, "tauc_gap_ev": 2.635, "bulk_modulus_gpa": 91.265, "shear_modulus_gpa": 41.823, "electronic_dielectric_constant": 3.896, "hse06_gap_between_levels_at_gamma_ev": 2.506, "failures": [], "structure_from_the_learned_potential": {"cubic_cell_side_angstrom": 10.905, "positions_angstrom": {"Ge": [[2.846, 10.305, 8.413], [7.896, 8.874, 2.293], [0.752, 9.229, 10.84], [4.743, 1.253, 6.783], [2.143, 5.031, 8.521], [4.115, 0.678, 0.162], [10.485, 6.793, 3.333]], "In": [[9.156, 9.471, 5.261], [0.766, 7.691, 6.487], [7.623, 3.974, 4.21], [6.431, 9.586, 7.235]], "O": [[9.087, 2.942, 3.191], [3.068, 5.525, 1.911], [3.571, 4.251, 5.008], [3.815, 1.298, 5.287], [4.67, 6.505, 3.553], [5.768, 1.37, 10.846], [9.594, 0.302, 9.869], [10.267, 5.849, 0.118], [1.006, 4.093, 1.455], [0.258, 1.651, 2.458], [5.968, 3.351, 5.29], [8.714, 3.317, 6.071], [10.415, 1.427, 7.154], [7.687, 1.958, 8.652], [1.008, 7.282, 2.436], [4.493, 7.553, 0.397], [1.529, 7.656, 10.555], [0.579, 2.742, 5.11], [4.614, 2.737, 7.696], [7.688, 8.031, 6.312], [7.126, 9.553, 0.811], [5.108, 8.786, 5.702], [1.655, 10.812, 4.214], [0.199, 9.941, 6.316], [10.152, 8.281, 7.835], [6.897, 4.736, 7.606], [6.974, 4.828, 2.252], [9.749, 5.242, 2.794], [3.717, 5.596, 7.923], [0.903, 5.314, 4.118], [10.129, 5.618, 6.353], [2.221, 0.761, 7.464], [2.914, 1.941, 10.804], [3.674, 10.242, 10.034], [2.603, 8.699, 7.668], [1.682, 3.746, 7.477], [2.295, 4.892, 10.287], [10.023, 8.663, 10.492], [3.879, 0.174, 1.82], [8.051, 1.496, 1.135], [4.93, 4.177, 0.772], [9.029, 0.644, 4.769], [9.096, 7.479, 2.188], [1.115, 10.143, 1.303], [5.485, 7.941, 8.411], [7.902, 4.02, 0.011], [6.797, 9.9, 9.295], [6.555, 7.578, 2.531], [6.407, 0.755, 6.314], [10.365, 7.807, 4.746], [4.529, 10.682, 7.7], [1.002, 6.347, 8.281], [6.058, 2.335, 2.941], [8.58, 6.141, 8.782], [7.471, 9.202, 4.027], [5.374, 6.269, 6.085], [7.669, 5.952, 4.813], [10.074, 3.828, 8.696], [2.555, 7.065, 5.612], [1.142, 10.133, 9.308], [2.905, 2.573, 2.736], [8.509, 10.402, 7.168], [6.969, 6.611, 0.149], [9.312, 10.01, 2.368]], "Sn": [[10.291, 7.001, 9.362], [2.837, 5.857, 4.035], [6.273, 7.524, 4.582], [10.68, 3.691, 6.815], [4.458, 2.677, 4.057], [1.083, 0.839, 5.834], [5.016, 4.422, 6.729], [7.7, 0.402, 10.35], [4.085, 7.53, 6.997], [9.228, 0.996, 2.77], [6.029, 8.316, 10.329], [8.298, 1.445, 6.629], [10.283, 10.353, 8.233], [2.01, 0.571, 2.432], [8.495, 5.75, 1.165], [8.162, 3.923, 8.954], [1.317, 6.093, 0.862], [2.957, 3.621, 0.925], [0.16, 3.586, 3.239], [5.293, 6.196, 1.597], [6.554, 2.966, 1.142], [8.228, 6.167, 6.767]]}}, "structure_relaxed_by_dft": {"cubic_cell_side_angstrom": 10.875, "positions_angstrom": {"Ge": [[2.836, 10.26, 8.423], [7.872, 8.862, 2.28], [0.71, 9.208, 10.827], [4.704, 1.249, 6.792], [2.138, 5.006, 8.48], [4.121, 0.642, 0.184], [10.454, 6.773, 3.334]], "In": [[9.134, 9.451, 5.25], [0.778, 7.705, 6.48], [7.619, 3.996, 4.203], [6.412, 9.565, 7.21]], "O": [[9.059, 2.935, 3.183], [3.064, 5.495, 1.897], [3.57, 4.248, 4.977], [3.767, 1.314, 5.292], [4.649, 6.498, 3.535], [5.753, 1.363, 10.799], [9.582, 0.293, 9.865], [10.236, 5.821, 0.119], [0.997, 4.072, 1.44], [0.259, 1.637, 2.434], [5.964, 3.337, 5.269], [8.687, 3.322, 6.058], [10.395, 1.433, 7.128], [7.671, 1.949, 8.629], [1.025, 7.243, 2.441], [4.454, 7.535, 0.405], [1.487, 7.626, 10.502], [0.591, 2.732, 5.081], [4.608, 2.74, 7.701], [7.67, 8.027, 6.309], [7.085, 9.548, 0.809], [5.08, 8.774, 5.676], [1.662, 10.77, 4.204], [0.222, 9.93, 6.294], [10.135, 8.294, 7.835], [6.87, 4.731, 7.595], [6.94, 4.812, 2.248], [9.713, 5.219, 2.787], [3.712, 5.58, 7.891], [0.891, 5.288, 4.12], [10.091, 5.603, 6.326], [2.239, 0.767, 7.467], [2.892, 1.887, 10.797], [3.69, 10.161, 10.037], [2.588, 8.662, 7.662], [1.69, 3.719, 7.43], [2.292, 4.865, 10.245], [9.951, 8.625, 10.507], [3.894, 0.149, 1.85], [8.039, 1.5, 1.125], [4.913, 4.146, 0.756], [8.993, 0.65, 4.75], [9.076, 7.462, 2.186], [1.144, 10.085, 1.324], [5.459, 7.906, 8.386], [7.881, 4.018, 0.009], [6.789, 9.864, 9.258], [6.537, 7.559, 2.51], [6.366, 0.757, 6.285], [10.346, 7.794, 4.743], [4.517, 10.641, 7.707], [0.988, 6.314, 8.234], [6.018, 2.289, 2.908], [8.565, 6.131, 8.766], [7.449, 9.184, 4.017], [5.372, 6.254, 6.053], [7.662, 5.97, 4.786], [10.065, 3.803, 8.677], [2.548, 7.054, 5.589], [1.139, 10.118, 9.302], [2.886, 2.562, 2.728], [8.487, 10.389, 7.151], [6.938, 6.599, 0.128], [9.301, 9.984, 2.352]], "Sn": [[10.275, 6.995, 9.342], [2.817, 5.851, 4.011], [6.246, 7.515, 4.559], [10.656, 3.683, 6.788], [4.448, 2.664, 4.041], [1.125, 0.851, 5.82], [5.007, 4.413, 6.706], [7.684, 0.398, 10.316], [4.073, 7.508, 6.969], [9.207, 0.994, 2.753], [5.984, 8.304, 10.297], [8.255, 1.45, 6.59], [10.268, 10.375, 8.199], [2.017, 0.566, 2.427], [8.465, 5.747, 1.158], [8.154, 3.915, 8.927], [1.314, 6.067, 0.85], [2.942, 3.594, 0.904], [0.16, 3.57, 3.217], [5.27, 6.171, 1.588], [6.539, 2.954, 1.131], [8.201, 6.165, 6.752]]}}, "run_times": ["r²SCAN response to a field in our DFT code, 4 runs (97 to 102 atoms): 27 to 36 s each on one H100."]}